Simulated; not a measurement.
{"formula": "Li2TlBiBr6", "space_group": "R-3", "property": "band gap under pressure", "method": {"name": "r²SCAN+rVV10, from cells of slightly less and more volume with the shape and atoms relaxed, at 0 K", "program": "dft", "known_error": "In our tests of r²SCAN on nine mostly stiff crystals without moments, the gap's dE/d ln V was on average 1.0 eV from the measured one and its dE/dP 7 meV per GPa, though a soft crystal's error per GPa can be many times that."}, "notes": ["The slopes leave out spin–orbit coupling, which can change them.", "The remaining notes are on the crystal's structure and ground state.", "Without spin–orbit coupling, the gap in r²SCAN+rVV10 of a compound of Pb, Bi or Po can be far wider than the real one, as it is in PbTe and Bi₂Te₃.", "With spin–orbit coupling a gap in r²SCAN+rVV10 is usually too narrow, so it needn't be nearer the real one than the gap without."], "structure": {"cell": {"a": 6.935, "c": 23.436}, "sites": [["Li", "6c", 0, 0, 0.1689], ["Tl", "3a", 0, 0, 0], ["Bi", "3b", 0, 0, 0.5], ["Br", "18f", 0.0054, 0.3473, 0.4329]], "relaxed_in": "r²SCAN+rVV10", "starting_structure": "a calculated one from the Alexandria database"}, "values": {"gap_slope_with_pressure_meV_per_GPa": -209, "gap_slope_with_log_volume_eV": 3.29, "least_direct_gap_slope_with_log_volume_eV": 2.72, "hydrostatic_bulk_modulus_GPa": 15.7}, "ground_state": {"method": "r²SCAN+rVV10", "program": "dft", "energy_above_hull_meV_per_atom": 33, "band_gap_eV": 3.13, "band_gap_with_spin_orbit_eV": 2.1, "magnetic_order": "none"}, "notes_on_the_results": {"notes": ["With 2% less and more volume (steps of 0.02 in ln V), and the shape and atoms relaxed, the pressure changes by +0.33 and −0.30 GPa, which is a bulk modulus of 15.7 GPa. Each 1% of volume changes a by 0.23% and c by 0.53%.", "The r²SCAN+rVV10 gap changes by −68 meV when squeezed and by +64 meV when stretched, so dE/d ln V is 3.29 eV and dE/dP is −209.4 meV per GPa.", "The least direct gap changes by −56 meV when squeezed and by +53 meV when stretched, so its dE/d ln V is 2.72 eV and its dE/dP is −173.0 meV per GPa."]}, "run_times": {"this_property": ["r²SCAN+rVV10 relaxation in a fixed cell, 7 runs (10 atoms, 162 k-points): from 4 s (1 step) to 9 s (5 steps) on 16 vCPUs (AMD EPYC), summing to 42 s.", "r²SCAN+rVV10 single point with band energies, 3 runs (10 atoms, 32 k-points, bands at 35 k-points): 5 to 8 s each on 4 vCPUs (AMD EPYC), summing to 20 s.", "Together these used 13 vCPU-minutes."]}}